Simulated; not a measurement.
{"formula": "BaSrZn2F8", "space_group": "I-4", "property": "infrared spectrum", "method": {"name": "r²SCAN, from the harmonic vibrations at Γ and the Born charges", "program": "dft", "known_error": "In our tests of r²SCAN on 200 measured infrared and Raman lines of 41 crystals, half of the frequencies were within 1.6% and nine in ten within 7%, soft ones worst, but no intensity was compared with a measurement."}, "notes": ["By symmetry, the optical modes are 6A, seen in Raman spectra alone; and 9B + 9E, seen in both Raman and infrared spectra.", "Only a few kinds of bond are examined in naming a mode's motion, so it may also stretch others.", "The lines are at their harmonic, transverse frequencies. Stability away from Γ wasn't calculated. Intensities are areas, averaged over directions and for a mole of the formula as it's written. A relative one has the largest as 100, and is null where symmetry forbids the line. Brackets give the direction of the field that is absorbed. Only the main shares of the kinetic energy are given.", "The remaining notes are on the crystal's structure and ground state.", "The gap of a halide in r²SCAN is typically 25 to 35% too narrow, by our tests."], "structure": {"cell": {"a": 5.549, "c": 12.07}, "sites": [["Ba", "2a", 0, 0, 0], ["Sr", "2c", 0, 0.5, 0.25], ["Zn", "2b", 0, 0, 0.5], ["Zn", "2d", 0, 0.5, 0.75], ["F", "8g", 0.1422, 0.2528, 0.4136], ["F", "8g", 0.1651, 0.751, 0.828]], "relaxed_in": "r²SCAN", "starting_structure": "a calculated one from the Alexandria database"}, "values": {"infrared_active_lines": 18, "strongest_line_cm-1": 425, "its_intensity_km_per_mol": 686, "total_intensity_km_per_mol": 2485, "highest_polar_longitudinal_frequency_cm-1": 502, "lines": [{"frequency_cm-1": 58, "symmetry": "B (∥ c)", "relative_intensity": 0, "raman_active": true, "kinetic_energy": "Zn 57%, F 28%", "motion": "shifts ZnF₄ groups"}, {"frequency_cm-1": 58, "symmetry": "E (⊥ c)", "relative_intensity": 26, "raman_active": true, "kinetic_energy": "F 76%, Ba 16%"}, {"frequency_cm-1": 90, "symmetry": "E (⊥ c)", "relative_intensity": 12, "raman_active": true, "kinetic_energy": "F 49%, Zn 26%, Sr 17%"}, {"frequency_cm-1": 110, "symmetry": "B (∥ c)", "relative_intensity": 9, "raman_active": true, "kinetic_energy": "Zn 47%, F 45%", "motion": "bends ZnF₄ groups"}, {"frequency_cm-1": 115, "symmetry": "A", "relative_intensity": null, "raman_active": true, "kinetic_energy": "F 100%", "motion": "turns ZnF₄ groups"}, {"frequency_cm-1": 123, "symmetry": "E (⊥ c)", "relative_intensity": 2, "raman_active": true, "kinetic_energy": "F 37%, Ba 25%, Zn 23%"}, {"frequency_cm-1": 144, "symmetry": "B (∥ c)", "relative_intensity": 21, "raman_active": true, "kinetic_energy": "F 49%, Ba 40%"}, {"frequency_cm-1": 152, "symmetry": "A", "relative_intensity": null, "raman_active": true, "kinetic_energy": "F 100%", "motion": "turns ZnF₄ groups"}, {"frequency_cm-1": 163, "symmetry": "B (∥ c)", "relative_intensity": 4, "raman_active": true, "kinetic_energy": "Sr 50%, F 41%"}, {"frequency_cm-1": 166, "symmetry": "E (⊥ c)", "relative_intensity": 8, "raman_active": true, "kinetic_energy": "Zn 41%, F 23%, Sr 21%"}, {"frequency_cm-1": 185, "symmetry": "E (⊥ c)", "relative_intensity": 5, "raman_active": true, "kinetic_energy": "F 46%, Zn 29%, Sr 23%"}, {"frequency_cm-1": 203, "symmetry": "A", "relative_intensity": null, "raman_active": true, "kinetic_energy": "F 100%", "motion": "bends ZnF₄ groups"}, {"frequency_cm-1": 204, "symmetry": "B (∥ c)", "relative_intensity": 0, "raman_active": true, "kinetic_energy": "F 60%, Zn 16%, Sr 16%", "motion": "bends ZnF₄ groups"}, {"frequency_cm-1": 225, "symmetry": "E (⊥ c)", "relative_intensity": 65, "raman_active": true, "kinetic_energy": "F 89%"}, {"frequency_cm-1": 252, "symmetry": "E (⊥ c)", "relative_intensity": 3, "raman_active": true, "kinetic_energy": "F 92%"}, {"frequency_cm-1": 256, "symmetry": "B (∥ c)", "relative_intensity": 25, "raman_active": true, "kinetic_energy": "F 88%", "motion": "bends ZnF₄ groups"}, {"frequency_cm-1": 270, "symmetry": "B (∥ c)", "relative_intensity": 22, "raman_active": true, "kinetic_energy": "F 91%", "motion": "bends ZnF₄ groups"}, {"frequency_cm-1": 307, "symmetry": "A", "relative_intensity": null, "raman_active": true, "kinetic_energy": "F 100%", "motion": "bends ZnF₄ groups"}, {"frequency_cm-1": 402, "symmetry": "B (∥ c)", "relative_intensity": 31, "raman_active": true, "kinetic_energy": "F 87%", "motion": "stretches Zn–F antisymmetrically"}, {"frequency_cm-1": 417, "symmetry": "B (∥ c)", "relative_intensity": 4, "raman_active": true, "kinetic_energy": "F 82%, Zn 18%", "motion": "stretches Zn–F antisymmetrically"}, {"frequency_cm-1": 425, "symmetry": "E (⊥ c)", "relative_intensity": 100, "raman_active": true, "kinetic_energy": "F 78%, Zn 22%", "motion": "stretches Zn–F antisymmetrically"}, {"frequency_cm-1": 444, "symmetry": "E (⊥ c)", "relative_intensity": 24, "raman_active": true, "kinetic_energy": "F 79%, Zn 21%", "motion": "stretches Zn–F antisymmetrically"}, {"frequency_cm-1": 469, "symmetry": "A", "relative_intensity": null, "raman_active": true, "kinetic_energy": "F 100%", "motion": "stretches Zn–F symmetrically"}, {"frequency_cm-1": 481, "symmetry": "A", "relative_intensity": null, "raman_active": true, "kinetic_energy": "F 100%", "motion": "stretches Zn–F symmetrically"}]}, "ground_state": {"method": "r²SCAN", "program": "dft", "energy_above_hull_meV_per_atom": 45, "magnetic_order": "none"}, "notes_on_the_results": {"notes": ["The Born charges, as means over directions and each element's atoms, are 2.61 for Ba, 2.47 for Sr, 2.08 for Zn and −1.15 for F. A line's dipole needn't follow from the mean Born charges, since their principal values run from −1.53 to −0.79 for F."]}, "run_times": {"this_property": ["r²SCAN DFPT Γ-point phonons, permittivity and Born charges with their ground state (12 atoms, 4×4×4 k-mesh, further k-points of its own for the field's response): 33 s on 16 vCPUs (Intel Xeon)."]}}